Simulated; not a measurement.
{"series": "The resistance of grain boundaries in Ru (hcp): symmetric tilt about [0001]", "what_changes": "the tilt angle, which is 0° on (11-20). A member keeps its usual name, which may be another description of the same boundary.", "about": "These values are gathered from the members' own records, and the series may have further members that aren't given here. A pair of members is compared in the methods that have both. The methods disagree on it if two put it in opposite orders, each by more than any stated margin, and it's otherwise too close to tell if one is within that margin. Signs are counted likewise. A percentage is null where the mean size is within the margin. Agreement between methods doesn't show that they're right.", "quantities": [{"quantity": "the specific resistance at 300 K, in fΩ m²", "methods_and_checks": ["Landauer transmission from plane-wave DFT, in r²SCAN, PBEsol and LAK (the meta-GGA of Lebeda, Aschebrock and Kümmel), across one flat, ordered boundary that r²SCAN relaxed from potentials' proposals. The resistance leaves out the perfect crystals' ballistic one. This method missed its lab check. As a share of what measured polycrystals show for each boundary crossed, which is itself uncertain by up to twofold, the median resistance of clean coincidence boundaries was about 90% in Al, 20% in Cu and 20% in Ni. Against less certain measurements it was about 50% in Au and 80% in Mo. Aluminium's coherent twin resisted 9 times as much as in its one measurement, in each of two programs. Earlier studies by this method missed too, as real boundaries in bulk metals resisted more than the calculated ones."], "members": [{"member": "Σ37 (43-70)[0001] symmetric tilt boundary, at 9.4°", "note": "The bicrystal in which it was searched was distorted even in its grains' middles, so thicker grains may have another form. An atom moved by 0.3 Å in the last relaxation, so this form differs from the bicrystal's.", "r²SCAN": 0.303, "PBEsol": 0.305, "LAK": 0.302}, {"member": "Σ19 (32-50)[0001] symmetric tilt boundary, at 13.2°", "note": "Few or none of the search's random starts led straight to this form, so a lower one may well exist.", "r²SCAN": 0.409, "PBEsol": 0.411, "LAK": 0.41}, {"member": "Σ7 (21-30)[0001] symmetric tilt boundary, at 21.8°", "r²SCAN": 0.577, "PBEsol": 0.58, "LAK": 0.579}, {"member": "Σ13 (52-70)[0001] symmetric tilt boundary, at 27.8°", "r²SCAN": 0.701, "PBEsol": 0.704, "LAK": 0.709}, {"member": "Σ13 (31-40)[0001] symmetric tilt boundary, at 32.2°", "r²SCAN": 0.691, "PBEsol": 0.698, "LAK": 0.694}, {"member": "Σ7 (41-50)[0001] symmetric tilt boundary, at 38.2°", "r²SCAN": 0.777, "PBEsol": 0.78, "LAK": 0.783}, {"member": "Σ31 (51-60)[0001] symmetric tilt boundary, at 42.1°", "note": "Few or none of the search's random starts led straight to this form, so a lower one may well exist. In the transmission's longer slab r²SCAN leaves a force of 0.13 eV/Å on a relaxed atom.", "r²SCAN": 0.682, "PBEsol": 0.686, "LAK": 0.685}], "agreement": {"margin": 0.02, "all methods": {"on_each_member's_sign": {"agree": 7, "disagree": 0}, "on_each_pair's_order": {"agree": 18, "disagree": 0, "too_close_to_tell": 3}}, "PBEsol against r²SCAN": {"on_each_member's_sign": {"agree": 7, "disagree": 0}, "on_each_pair's_order": {"agree": 18, "disagree": 0, "too_close_to_tell": 3}, "mean_difference": 0.00343, "mean_absolute_difference_as_percent_of_the_mean_size": 0.6, "mean_absolute_difference_in_changes_between_members_as_percent_of_their_mean_size": 0.9}, "LAK against r²SCAN": {"on_each_member's_sign": {"agree": 7, "disagree": 0}, "on_each_pair's_order": {"agree": 18, "disagree": 0, "too_close_to_tell": 3}, "mean_difference": 0.00314, "mean_absolute_difference_as_percent_of_the_mean_size": 0.6, "mean_absolute_difference_in_changes_between_members_as_percent_of_their_mean_size": 1.8}}}]}